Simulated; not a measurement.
{"formula": "LaNiPO", "space_group": "P4/nmm", "property": "electric field gradients and quadrupole couplings", "method": {"name": "r²SCAN", "program": "our DFT code", "known_error": "In our tests on 74 crystals, 83 quadrupole couplings of various elements lay typically 10% from the measured ones, and within 25% four times in five, though small ones can be far off."}, "notes": ["The gradients are for atoms at rest. Vzz is the tensor's principal value of largest size. A coupling is the size of eQVzz/h, for the isotope's tabulated quadrupole moment Q (Stone, IAEA, INDC(NDS)-0833, 2021).", "The gradient at Ni is less sure than the known error says. In our repeats of gradients over 0.3 × 10²¹ V/m² that passed our other checks, our DFT code's and VASP's sizes differed by over a quarter at 17 of 48 sites of Ni and 12 of 44 of Ir, against 4% of all others."], "caution": "Some of these results are doubtful; see the notes after them.", "values": {"sites": {"La": {"Vzz_1e21_V_per_m2": 4.02, "asymmetry": 0.0, "Vzz_axis": "along c", "isotope": "139La", "quadrupole_coupling_size_MHz": 20.0, "highest_NQR_line_MHz": 4.29}, "Ni": {"Vzz_1e21_V_per_m2": 0.9, "asymmetry": 0.0, "isotope": "61Ni", "quadrupole_coupling_size_MHz": 3.51, "highest_NQR_line_MHz": 1.75}, "P": {"Vzz_1e21_V_per_m2": 0.3, "asymmetry": 0.0}, "O": {"Vzz_1e21_V_per_m2": 1.2, "asymmetry": 0.0, "isotope": "17O", "quadrupole_coupling_size_MHz": 0.74, "highest_NQR_line_MHz": 0.222}}}, "structure": {"origin_choice": 2, "cell": {"a": 4.014, "c": 8.228}, "sites": [["La", "2c", 0.25, 0.25, 0.3482], ["Ni", "2a", 0.75, 0.25, 0], ["P", "2c", 0.25, 0.25, 0.8783], ["O", "2b", 0.75, 0.25, 0.5]], "relaxed_in": "r²SCAN", "starting_structure": "a calculated one from the Materials Project"}, "ground_state": {"method": "r²SCAN", "program": "our DFT code", "energy_above_hull_meV_per_atom": 0, "magnetic_order": "none"}, "notes_on_the_results": {"notes": ["At Ni, P and O, a coarser mesh of k-points may change the gradient by up to a quarter, or by 0.04 × 10²¹ V/m² where it is small."]}, "run_times": {"this_property": ["Our DFT code, r²SCAN single point with electric field gradients (8 atoms, 2,800 k-points): 13 s on 16 vCPUs (AMD EPYC).", "Our DFT code, r²SCAN single point with electric field gradients (8 atoms, 1,440 k-points): 29 s on 4 vCPUs (AMD EPYC).", "Together these used 5.4 vCPU-minutes."]}}